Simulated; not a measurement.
{"formula": "LaV2O6(IO3)", "space_group": "Pbcm", "property": "point defect", "of": {"defect": "V on La's site"}, "method": {"name": "HSE06 supercell at one k-point, with the atoms held where r²SCAN left them after a search in PBEsol, and corrected for its size", "program": "VASP 6.6.1, with our DFT code for the band gap and the permittivities, and pydefect 0.10.1 for the correction"}, "notes": ["Charges from +3 to −2 were calculated, in a supercell of 104 atoms whose images lie 10.2 Å apart. There, at one mean-value k-point, away from Γ, VASP relaxed 31 defect structures with PBEsol, and then, with r²SCAN, the best at each charge that the defect held. A relaxation stops, often at its first step in the second functional, once it is predicted to gain under 4 meV more in the first or 8 meV in the second, and that gain is counted. One that runs out of steps may have up to 50 meV left. The size correction (after Kumagai and Oba) uses a static permittivity of 12 to 22 by axis.", "VASP then ran HSE06 on seven of the defect's structures and on the perfect cell, with the atoms held. Those are the states that were stable in r²SCAN or might become so, with any other spin that lay lowest in PBEsol but that neither of the two could hold, and the hybrid hasn't tested any other charge. The valence-band top is the perfect cell's highest level, moved by r²SCAN's step from its k-point to the true top, and the gap of 4.0 eV is HSE06's by our DFT code. These values leave out spin–orbit coupling, which hardly changes the ground state's gap.", "Where V has a partly filled d or f shell, its levels are less sure, since its structures and spins come from semilocal functionals, and a hybrid too can misplace such a shell.", "Only the nearest neighbours are listed, so longer bonds may be left out.", "In such a compound of V, HSE06's gap may be too wide as well as too narrow, and the levels' depths err with it.", "The remaining notes are on the crystal's structure and ground state.", "In our tests on thirteen oxides of pentavalent V, the gap in r²SCAN was from 13% narrower than the measured one to 30% wider, and more often wider."], "caution": "Some of these results are doubtful; see the notes after them.", "structure": {"cell": {"a": 7.105, "b": 14.63, "c": 7.285}, "sites": [["La", "4d", 0.1521, 0.0485, 0.25], ["V", "4c", 0.4726, 0.25, 0], ["V", "4d", 0.1789, 0.7711, 0.25], ["I", "4d", 0.2961, 0.4421, 0.25], ["O", "4c", 0.7442, 0.25, 0], ["O", "4d", 0.0095, 0.6951, 0.25], ["O", "4d", 0.0833, 0.8735, 0.25], ["O", "4d", 0.4619, 0.7768, 0.25], ["O", "4d", 0.4773, 0.9953, 0.25], ["O", "8e", 0.1761, 0.5082, 0.0718], ["O", "8e", 0.3404, 0.1591, 0.0416]], "relaxed_in": "r²SCAN", "starting_structure": "a measured one from the Crystallography Open Database"}, "values": {"host_band_gap_eV": 3.95, "stable_charges": [3, 2, 1, 0, -1], "transition_levels": [{"charges": "+3/+2", "above_valence_band_eV": 0.85, "below_conduction_band_eV": 3.1}, {"charges": "+2/+1", "above_valence_band_eV": 1.24, "below_conduction_band_eV": 2.71}, {"charges": "+1/0", "above_valence_band_eV": 2.02, "below_conduction_band_eV": 1.93}, {"charges": "0/-1", "above_valence_band_eV": 2.63, "below_conduction_band_eV": 1.32}]}, "ground_state": {"method": "r²SCAN", "program": "our DFT code", "energy_above_hull_meV_per_atom": 0, "magnetic_order": "none"}, "notes_on_the_results": {"notes": ["As the Fermi level rises through the gap, the defect's charge goes from +3 to +2, then +1, then 0, then −1. (+3/+2) lies 0.85 eV above the valence-band top and 3.10 eV below the conduction-band bottom. (+2/+1) lies 1.24 eV above the valence-band top and 2.71 eV below the conduction-band bottom. (+1/0) lies 2.02 eV above the valence-band top and 1.93 eV below the conduction-band bottom. (0/−1) lies 2.63 eV above the valence-band top and 1.32 eV below the conduction-band bottom.", "Counting from the valence-band top, the study from r²SCAN's energies, in the same gap, has (+3/+2) at 0.94 eV; (+2/+1) at 1.79 eV; (+1/0) at 2.17 eV; (0/−1) at 3.03 eV. Not all of that study's levels are settled.", "At a charge of +2, it has 6 O at 1.72 to 2.07 Å, where La had 9 O at 2.43 to 2.73 Å (of which 3 O are now 3.64 to 3.71 Å away), and lies 0.9 Å off the site, and 3 O atoms have moved 1.0 to 1.1 Å off their sites. At a charge of +1, with one unpaired electron and 78% of the atoms' spin on one V, it has 6 O at 1.62 to 2.15 Å, where La had 9 O at 2.43 to 2.73 Å (of which 3 O are now 3.62 to 3.74 Å away), and lies 0.9 Å off the site, and 2 O atoms have moved 1.0 to 1.2 Å off their sites. At a charge of +3, with one unpaired electron and 82% of the atoms' spin on one I and six O, it has 6 O at 1.64 to 2.10 Å, where La had 9 O at 2.43 to 2.73 Å (of which 3 O are now 3.66 to 3.72 Å away), and lies 1.0 Å off the site, and 3 O atoms have moved 1.0 to 1.2 Å off their sites. At a charge of 0, with two unpaired electrons and 79% of the atoms' spin on two V, it has 6 O at 1.74 to 2.19 Å, where La had 9 O at 2.43 to 2.73 Å (of which 3 O are now 3.74 Å away), and lies 1.0 Å off the site, and 4 O atoms have moved 0.8 to 0.9 Å off their sites. At a charge of −1, with three unpaired electrons and 82% of the atoms' spin on three V, it has 6 O at 1.74 to 2.24 Å, where La had 9 O at 2.43 to 2.73 Å (of which 3 O are now 3.72 to 3.78 Å away), and lies 1.0 Å off the site, and 4 O atoms have moved 0.7 to 0.9 Å off their sites.", "At a charge of −1, HSE06 leaves a force of 3.1 eV/Å, net of any in the perfect cell, on an atom, so that state might gain up to some tenths of an eV by relaxing.", "In r²SCAN another spin lay about as low at a charge of −1. The hybrid may not have been run with that spin, so such a charge may be more stable than it seems here."], "on_the_method": {"known_error": "This sort of defect wasn't checked systematically, but donors' levels deeper than 0.1 eV were 0.3 eV from measured ones on average, and anion vacancies' 0.5 eV."}}, "run_times": {"this_property": ["Our DFT code, r²SCAN single point (52 atoms, 18 k-points): 28 s on 4 vCPUs (AMD EPYC).", "Our DFT code, HSE06 single point with band energies (52 atoms, 18 k-points, bands at 1 k-point): 7.7 min on 32 vCPUs (AMD EPYC).", "Our DFT code, r²SCAN single point with band energies (52 atoms, 24 k-points, bands at 4 k-points): 16 s on 16 vCPUs (AMD EPYC).", "Our DFT code, r²SCAN DFPT Γ-point phonons, permittivity and Born charges with their ground state (52 atoms, 24 k-points, further k-points of its own for the field's response): 6.4 min on 16 vCPUs (AMD EPYC).", "pydefect, finite-size charge corrections, 38 runs: 2 to 9 s each on 4 vCPUs, summing to 97 s.", "Its runs, timed or not, include those on the perfect crystal, and the semilocal search for the defect's structures."]}}